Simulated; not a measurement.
{"formula": "Ag3SbSe4", "space_group": "I-42m", "property": "phonon spectrum", "method": {"name": "harmonic phonons by finite displacements in r²SCAN+rVV10", "program": "Our DFT code for the forces and phonopy 4.13 for the interpolation, with our own scripts for the force constants and sums", "known_error": "In our tests of r²SCAN, 11 of 136 crystals with a measured structure had an imaginary mode, and in 7 crystals whose lowest mode was at 20i to 73i cm⁻¹, VASP's lay within 9 cm⁻¹ of it."}, "notes": ["The force constants are from frozen waves at 4 distinct wavevectors, on a superlattice that is at least 12 Å across. The softest waves were calculated again with more k-points.", "The electrons are smeared by 0.15 eV, which weakens any anomaly that comes from the Fermi surface.", "The zone's boundary is listed only where a wave doubles the cell.", "In a metal an imaginary mode can depend on the functional: in our test on a compound without moments, one of about 70i cm⁻¹ in r²SCAN was a real 75 in PBEsol.", "The k-points can move a metal's low modes far: in our tests a denser mesh raised one by half in one metal, and made a large imaginary one real in another.", "The dispersion's lines are in the reciprocal axes of the conventional cell, and run from Γ up to the wave that doubles the primitive cell. A point with * is interpolated, which is least sure for the lowest branches, and can make a real mode imaginary.", "A negative frequency is an imaginary one.", "Wavevectors q are in the reciprocal axes of the conventional cell.", "The values leave out spin–orbit coupling.", "The remaining notes are on the crystal's structure and ground state.", "r²SCAN+rVV10 puts Cu's and Ag's filled d levels too high, so such a compound's gap is typically 0.6 to 1.1 eV too narrow, and can close."], "caution": "Some of these results are doubtful; see the notes after them.", "structure": {"cell": {"a": 6.04, "c": 11.898}, "sites": [["Ag", "2a", 0, 0, 0], ["Ag", "4d", 0, 0.5, 0.25], ["Sb", "2b", 0, 0, 0.5], ["Se", "8i", 0.2414, 0.2414, 0.3765]], "relaxed_in": "r²SCAN+rVV10", "starting_structure": "a calculated one from the Alexandria database"}, "values": {"has_imaginary_modes": true, "most_imaginary_frequency_cm-1": -17, "most_imaginary_at": "Γ", "highest_frequency_cm-1": 237, "optical_frequencies_at_gamma_cm-1": [-17, -17, 25, 49, 49, 53, 104, 104, 112, 143, 147, 149, 150, 150, 156, 156, 180, 184, 223, 223, 228], "frequencies_at_zone_boundary_cm-1": {"q = (0, 0, 1)": [-15, 10, 10, 22, 22, 45, 47, 47, 82, 82, 107, 107, 140, 151, 151, 154, 154, 155, 159, 171, 185, 227, 227, 237], "q = (1/2, 0, 1/2)": [9, 15, 23, 28, 31, 46, 53, 54, 84, 85, 99, 104, 136, 144, 151, 152, 156, 163, 167, 168, 184, 224, 228, 233], "q = (1/2, 1/2, 0)": [12, 22, 24, 24, 27, 36, 41, 47, 91, 93, 97, 102, 142, 147, 147, 148, 154, 156, 167, 171, 187, 227, 229, 230]}, "dispersion_cm-1": {"(ζ, 0, 0)": {"ζ = 0": [-17, -17, 0, 0, 0, 25, 49, 49, 53, 104, 104, 112, 143, 147, 149, 150, 150, 156, 156, 180, 184, 223, 223, 228], "ζ = 1/4*": [-13, 11, 19, 22, 25, 43, 49, 49, 54, 101, 101, 110, 139, 145, 148, 152, 152, 159, 160, 177, 184, 224, 226, 227], "ζ = 1/2*": [-4, 23, 26, 26, 28, 46, 50, 57, 79, 92, 96, 105, 136, 143, 151, 154, 155, 163, 165, 168, 184, 224, 228, 232], "ζ = 3/4*": [-9, 20, 21, 22, 26, 47, 47, 52, 84, 87, 100, 105, 138, 146, 153, 154, 156, 159, 162, 170, 184, 226, 230, 233], "ζ = 1": [-15, 10, 10, 22, 22, 45, 47, 47, 82, 82, 107, 107, 140, 151, 151, 154, 154, 155, 159, 171, 185, 227, 227, 237]}, "(ζ, ζ, 0)": {"ζ = 0": [-17, -17, 0, 0, 0, 25, 49, 49, 53, 104, 104, 112, 143, 147, 149, 150, 150, 156, 156, 180, 184, 223, 223, 228], "ζ = 1/8*": [-15, -10, 15, 16, 26, 31, 47, 50, 53, 101, 104, 111, 141, 147, 148, 150, 152, 155, 160, 178, 184, 224, 225, 227], "ζ = 1/4*": [-8, 16, 22, 26, 29, 42, 45, 53, 63, 95, 102, 109, 138, 147, 148, 150, 154, 154, 165, 174, 185, 226, 226, 228], "ζ = 3/8*": [13, 20, 23, 27, 29, 37, 44, 48, 81, 94, 99, 105, 139, 148, 148, 148, 154, 155, 169, 169, 187, 226, 228, 230], "ζ = 1/2": [12, 22, 24, 24, 27, 36, 41, 47, 91, 93, 97, 102, 142, 147, 147, 148, 154, 156, 167, 171, 187, 227, 229, 230]}, "(0, 0, ζ)": {"ζ = 0": [-17, -17, 0, 0, 0, 25, 49, 49, 53, 104, 104, 112, 143, 147, 149, 150, 150, 156, 156, 180, 184, 223, 223, 228], "ζ = 1/4*": [-15, -15, 8, 8, 22, 23, 49, 49, 52, 104, 104, 110, 142, 148, 150, 150, 150, 156, 156, 179, 184, 223, 223, 229], "ζ = 1/2*": [-10, -10, 14, 15, 15, 42, 48, 48, 53, 104, 106, 106, 141, 150, 150, 152, 152, 156, 156, 177, 185, 225, 225, 233], "ζ = 3/4*": [-10, 6, 6, 20, 20, 45, 47, 47, 66, 95, 107, 107, 140, 151, 151, 154, 155, 155, 157, 173, 185, 226, 226, 236], "ζ = 1": [-15, 10, 10, 22, 22, 45, 47, 47, 82, 82, 107, 107, 140, 151, 151, 154, 154, 155, 159, 171, 185, 227, 227, 237]}}, "density_of_states": {"bin_width_cm-1": 20, "percent_of_modes": [8, 12, 12, 2, 8, 6, 4, 21, 9, 4, 0, 12], "percent_imaginary": 1.6}, "mean_frequency_cm-1": null, "zero_point_energy_meV_per_atom": null, "vibrational_entropy_J_per_K_mol_atoms": null, "isochoric_heat_capacity_J_per_K_mol_atoms": null}, "ground_state": {"method": "r²SCAN+rVV10", "program": "our DFT code", "energy_above_hull_meV_per_atom": 52, "magnetic_order": "none"}, "notes_on_the_results": {"notes": ["There are imaginary modes at 2 of the 4 wavevectors that were calculated. The lowest calculated mode is 17i cm⁻¹ at Γ. It has 69% of its kinetic energy on Ag and 30% on Se, and moves the atoms mostly perpendicular to c. Ag moves furthest. So the crystal, as calculated, would probably distort at 0 K, unless zero-point motion prevents it. Heat can make such a structure stable, which harmonic phonons can't show.", "The sums over the modes don't count as values, since they need every mode to be real. With every imaginary mode, which is 1.6% of all, taken as a real one of the same size, the sums over the zone give a mean frequency of 113 cm⁻¹, a zero-point energy of 21.1 meV per atom, and at 298 K an entropy of 48.4 and a heat capacity of 24.1 J/(K·mol of atoms). The lowest gap in the spectrum runs from 112 to 136 cm⁻¹.", "It's calculated as a metal, without LO–TO splitting, so if the real crystal has a gap, the top of each band of modes may be too low."]}, "run_times": {"this_property": ["Our DFT code, r²SCAN+rVV10 single point (8 atoms, 8×8×8 k-mesh): 37 s on 4 vCPUs (AMD EPYC).", "Our DFT code, r²SCAN+rVV10 single point, 69 runs: from 27 s (8 atoms, 8×8×8 k-mesh) to 3.1 min (16 atoms, 512 k-points) on 16 vCPUs, summing to 1.7 h.", "phonopy, phonon spectrum and thermal properties from given force constants (8 atoms): 1 s on 4 vCPUs (AMD EPYC).", "phonopy, phonon density of states from given force constants (8 atoms): 2 s on 4 vCPUs (AMD EPYC).", "phonopy, phonon dispersion from given force constants (8 atoms): 1 s on 4 vCPUs (AMD EPYC).", "Together these used 28 vCPU-hours."]}}